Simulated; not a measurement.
{"formula": "TlLaSiSe4", "space_group": "P2_1", "property": "effective masses", "method": {"name": "r²SCAN+rVV10 without spin–orbit coupling or phonons, as the bare bands' conductivity masses, averaged over each edge's carriers at 300 K", "program": "The DFT code and BoltzTraP2 26.3.1", "known_error": "Without spin–orbit coupling, masses in compounds of Tl, Pb, Bi, Po or At can be far off, and in our tests on two lead chalcogenides were about four times the measured ones or more."}, "notes": ["A carrier's mass is the harmonic mean over directions.", "The distance to the next band is the least at one k-point, among the states within 0.1 eV of the edge.", "Spin–orbit coupling on its heavy atoms can change the masses markedly.", "Coordinates of k are in the reciprocal axes of the conventional cell.", "The remaining notes are on the crystal's structure and ground state.", "The gap in r²SCAN+rVV10 is typically 20 to 30% too narrow, by our tests.", "With spin–orbit coupling a gap in r²SCAN+rVV10 is usually too narrow, so it needn't be nearer the real one than the gap without."], "structure": {"cell": {"a": 6.806, "b": 6.936, "c": 8.85, "beta": 108.07}, "sites": [["Tl", "2a", 0.2375, 0, 0.4323], ["La", "2a", 0.2657, 1.0009, 0.9453], ["Si", "2a", 0.2891, 0.4754, 0.1917], ["Se", "2a", 0.0949, 0.4728, 0.3554], ["Se", "2a", 0.1007, 0.4438, 0.9297], ["Se", "2a", 0.4759, 0.7315, 0.7591], ["Se", "2a", 0.4908, 0.7431, 0.2294]], "relaxed_in": "r²SCAN+rVV10", "starting_structure": "a guess, made by putting other elements into another crystal's structure, and relaxing or resizing it with learned potentials"}, "values": {"electron_mass_mₑ": 0.83, "electron_masses_by_direction_mₑ": {"along b": 0.73, "at 6° from [10−1]": 0.81, "at 10° from [101]": 1.0}, "electron_density_of_states_mass_mₑ": 1.1, "effective_density_of_conduction_states_at_300_K_per_cm3": 2.9e+19, "conduction_bottom_at": "zone-boundary point k = (0.5, 0, −0.5)", "distance_to_the_next_conduction_band_eV": 0.34, "hole_mass_mₑ": 0.91, "hole_masses_by_direction_mₑ": {"along b": 0.33, "at 17° from a": 6.0, "at 17° from the normal to the ab plane": 19}, "hole_density_of_states_mass_mₑ": 2.9, "effective_density_of_valence_states_at_300_K_per_cm3": 1.2e+20, "valence_top_at": "zone-boundary point k = (0, 0, 0.5)", "distance_to_the_next_valence_band_eV": 0.02}, "ground_state": {"method": "r²SCAN+rVV10", "program": "dft", "energy_above_hull_meV_per_atom": 0, "magnetic_order": "none"}, "run_times": {"this_property": ["r²SCAN+rVV10 single point with band energies, 6 runs (14 atoms, 24 k-points): from 22 s (bands at 48 k-points) to 73 s (bands at 320 k-points) on 16 vCPUs (Intel Xeon), summing to 4.4 min.", "BoltzTraP2, band interpolation and Boltzmann transport (14 atoms, 7 bands, 613 irreducible k-points): 28 s on 4 vCPUs (Intel Xeon).", "Together these used 72 vCPU-minutes."]}}